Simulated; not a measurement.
{"series": "Binding of L, with a charge of −1, to give Co(III) with 3 × L, at a net charge of 0", "what_changes": "the ligand L", "about": "These values are gathered from the members' own records, and the series may have further members that aren't given here. A pair of members is compared in the methods that have both. The methods disagree on it if two put it in opposite orders, each by more than any stated margin, and it's otherwise too close to tell if one is within that margin. Signs are counted likewise. A percentage is null where the mean size is within the margin. Agreement between methods doesn't show that they're right.", "quantities": [{"quantity": "log₁₀ K of binding, with no outer waters", "methods_and_checks": ["Single points in def2-TZVPD and SMD water, with any CCSD(T) in a local approximation (DLPNO) and near its basis limit, on B3LYP-D4's structures and vibrations of the lowest forms that a learned potential proposed, at 25 °C. Each species' form was chosen by ωB97M-V, allowing for outer waters, and so needn't be its lowest without them, or in another method. Against 553 binding constants that were measured, or follow from measured constants, ωB97M-V's values with no outer waters were 9.3 powers of ten off on average (185% of their mean size), with a mean error of +9.3. The other methods' average misses were: PBE0-D3(BJ) 10.0, r²SCAN-D4 10.1, LC-ωPBE-D3(BJ) 10.4, CCSD(T) 9.1 (on 188). Between like-charged cases that differ only in the ion or the ligand, the 2741 changes were off by 121% of their measured mean size, and 93% of the 1754 of a power of ten or more had the right sign. Within one oxidation state, the 2708 changes were off by 120% of their measured mean size, and 93% of the 1736 of a power of ten or more had the right sign. The check of ωB97M-V, whose marks were 2 powers of ten, 50% and 85%, was missed."], "members": [{"member": "chloride, as Cl⁻", "note": "[CoCl₂(H₂O)₄]⁺ + Cl⁻ ⇌ [CoCl₃(H₂O)₃] + H₂O. For [CoCl₂(H₂O)₄]⁺: Its closed shell is unstable: letting the spins polarise lowers PBE0's energy by 0.01 eV in a small basis, but the energies are the closed shell's. Its record lists a doubt.", "ωB97M-V": 9.4, "PBE0-D3(BJ)": 10.2, "r²SCAN-D4": 10.3, "LC-ωPBE-D3(BJ)": 10.2, "CCSD(T)": 11.7}, {"member": "fluoride, as F⁻", "note": "[CoF₂(H₂O)₄]⁺ + F⁻ ⇌ [CoF₃(H₂O)₃] + H₂O.", "ωB97M-V": 15.8, "PBE0-D3(BJ)": 15.6, "r²SCAN-D4": 16.9, "LC-ωPBE-D3(BJ)": 14.9, "CCSD(T)": 17.1}, {"member": "peroxide, as HO₂⁻", "note": "[Co(H₂O₂)(O₂)(H₂O)₄]⁺ + HO₂⁻ ⇌ [Co(HO₂)(H₂O₂)(O₂)(H₂O)₃] + H₂O. For [Co(H₂O₂)(O₂)(H₂O)₄]⁺: Its O₂ has a spin population of 1.1 in ωB97M-V, and so is largely a radical. The centre's oxidation state is only formal. For [Co(HO₂)(H₂O₂)(O₂)(H₂O)₃]: Its O₂ has a spin population of 1.1 in ωB97M-V, and so is largely a radical. The centre's oxidation state is only formal. Its record lists a doubt.", "ωB97M-V": 10.5, "PBE0-D3(BJ)": 11.1, "r²SCAN-D4": 13.2, "LC-ωPBE-D3(BJ)": 10.5}], "agreement": {"margin": 0.5, "all methods": {"on_each_member's_sign": {"agree": 3, "disagree": 0}, "on_each_pair's_order": {"agree": 2, "disagree": 0, "too_close_to_tell": 1}}, "PBE0-D3(BJ) against ωB97M-V": {"on_each_member's_sign": {"agree": 3, "disagree": 0}, "on_each_pair's_order": {"agree": 3, "disagree": 0}, "mean_difference": 0.4, "mean_absolute_difference_as_percent_of_the_mean_size": 4.5, "mean_absolute_difference_in_changes_between_members_as_percent_of_their_mean_size": 15.6}, "r²SCAN-D4 against ωB97M-V": {"on_each_member's_sign": {"agree": 3, "disagree": 0}, "on_each_pair's_order": {"agree": 3, "disagree": 0}, "mean_difference": 1.57, "mean_absolute_difference_as_percent_of_the_mean_size": 13.2, "mean_absolute_difference_in_changes_between_members_as_percent_of_their_mean_size": 28.1}, "LC-ωPBE-D3(BJ) against ωB97M-V": {"on_each_member's_sign": {"agree": 3, "disagree": 0}, "on_each_pair's_order": {"agree": 2, "disagree": 0, "too_close_to_tell": 1}, "mean_difference": -0.0333, "mean_absolute_difference_as_percent_of_the_mean_size": 4.8, "mean_absolute_difference_in_changes_between_members_as_percent_of_their_mean_size": 26.6}, "CCSD(T) against ωB97M-V": {"on_each_member's_sign": {"agree": 2, "disagree": 0}, "on_each_pair's_order": {"agree": 1, "disagree": 0}, "mean_difference": 1.8, "mean_absolute_difference_as_percent_of_the_mean_size": 14.3, "mean_absolute_difference_in_changes_between_members_as_percent_of_their_mean_size": 15.6}}}, {"quantity": "the product's shortest bond from the centre to that ligand, in Å", "methods_and_checks": ["B3LYP-D4 in C-PCM water, with no outer waters. Each species' form was chosen by ωB97M-V, allowing for outer waters, and so needn't be its lowest without them, or in another method."], "members": [{"member": "chloride, as Cl⁻", "note": "In [CoCl₃(H₂O)₃].", "B3LYP-D4": 2.235}, {"member": "fluoride, as F⁻", "note": "In [CoF₃(H₂O)₃].", "B3LYP-D4": 1.824}, {"member": "peroxide, as HO₂⁻", "note": "In [Co(HO₂)(H₂O₂)(O₂)(H₂O)₃]. For [Co(HO₂)(H₂O₂)(O₂)(H₂O)₃]: Its O₂ has a spin population of 1.1 in ωB97M-V, and so is largely a radical. The centre's oxidation state is only formal.", "B3LYP-D4": 1.982}]}, {"quantity": "log₁₀ K of binding, with 12 outer waters", "methods_and_checks": ["Single points in def2-TZVPD and SMD water, with any CCSD(T) in a local approximation (DLPNO) and near its basis limit, on B3LYP-D4's structures and vibrations of the lowest forms that a learned potential proposed, at 25 °C. Any CCSD(T) has ωB97M-V's outer waters. All methods share their arrangements, which scatter by about 6 kJ/mol a solute, so small differences between members may be chance. Against 553 binding constants that were measured, or follow from measured constants, ωB97M-V's values with 12 outer waters were 2.5 powers of ten off on average (50% of their mean size), with a mean error of +1.8. The other methods' average misses were: PBE0-D3(BJ) 3.3, r²SCAN-D4 2.9, CCSD(T) 2.5 (on 131). Between like-charged cases that differ only in the ion or the ligand, the 2741 changes were off by 67% of their measured mean size, and 92% of the 1754 of a power of ten or more had the right sign. Within one oxidation state, the 2708 changes were off by 67% of their measured mean size, and 92% of the 1736 of a power of ten or more had the right sign. The check of ωB97M-V, whose marks were 2 powers of ten, 50% and 85%, was missed."], "members": [{"member": "fluoride, as F⁻", "note": "[CoF₂(H₂O)₄]⁺ + F⁻ ⇌ [CoF₃(H₂O)₃] + H₂O.", "ωB97M-V": 2.3, "PBE0-D3(BJ)": 1.6, "r²SCAN-D4": 2.0, "CCSD(T)": 3.6}, {"member": "peroxide, as HO₂⁻", "note": "[Co(H₂O₂)(O₂)(H₂O)₄]⁺ + HO₂⁻ ⇌ [Co(HO₂)(H₂O₂)(O₂)(H₂O)₃] + H₂O. For a cluster of [Co(H₂O₂)(O₂)(H₂O)₄]⁺: Its O₂ has a spin population of 1.1 in ωB97M-V, and so is largely a radical. The centre's oxidation state is only formal. For a cluster of [Co(HO₂)(H₂O₂)(O₂)(H₂O)₃]: Its O₂ has a spin population of 1.0 in ωB97M-V, and so is largely a radical. The centre's oxidation state is only formal. Its record lists a doubt.", "ωB97M-V": 1.9, "PBE0-D3(BJ)": 1.3, "r²SCAN-D4": 1.5}], "agreement": {"margin": 0.5, "all methods": {"on_each_member's_sign": {"agree": 2, "disagree": 0}, "on_each_pair's_order": {"agree": 0, "disagree": 0, "too_close_to_tell": 1}}, "PBE0-D3(BJ) against ωB97M-V": {"on_each_member's_sign": {"agree": 2, "disagree": 0}, "on_each_pair's_order": {"agree": 0, "disagree": 0, "too_close_to_tell": 1}, "mean_difference": -0.65, "mean_absolute_difference_as_percent_of_the_mean_size": 31.0, "mean_absolute_difference_in_changes_between_members_as_percent_of_their_mean_size": null}, "r²SCAN-D4 against ωB97M-V": {"on_each_member's_sign": {"agree": 2, "disagree": 0}, "on_each_pair's_order": {"agree": 0, "disagree": 0, "too_close_to_tell": 1}, "mean_difference": -0.35, "mean_absolute_difference_as_percent_of_the_mean_size": 16.7, "mean_absolute_difference_in_changes_between_members_as_percent_of_their_mean_size": null}}}]}